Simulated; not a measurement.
{"material": "amorphous In₈₈Sn₁₂ oxide", "family": "amorphous oxide semiconductors", "design": {"base": "In", "second": "Sn", "second_percent": 12, "third": null, "third_percent": 0, "fourth": null, "fourth_percent": 0}, "nominal_atomic_percent": {"In": 34.38, "O": 60.94, "Sn": 4.69}, "method": "The learned potential PET-MAD-S 1.6 cooled 6 melts of about 99 atoms (starting temperature 3200 to 3500 K) at 70 to 660 K/ps, with its pressure corrected to DFT's, to 45% of their starting temperature, and then to 300 K in a few ps. r²SCAN+rVV10 then relaxed each glass's atoms and volume at 0 K. Springs kept the hot anions from pairing. So fast a quench leaves more disorder than a real glass has, and the composition may really crystallise or unmix. VASP then calculated the cells in r²SCAN+rVV10 at one k-point, without spin. A cell counts as relaxed if no force is over 0.15 eV/Å. A learned potential proposes how the ions follow a strain or a field, and directions in which it slides are pinned. That can leave one cell's modulus a fifth too high. The moduli are Voigt's averages, an upper bound. Neighbours are counted within 1.32 times the cation's usual distance to its three nearest anions, and their means are over the cations. The mean bond length averages each kind of bond's median. The formation energy is from the elements' crystals and molecules, whose runs had their own cutoff and k-meshes, with no correction. The electrons' responses are plain r²SCAN's. ε∞ is from our DFT code, by perturbation theory on a 3×3×3 mesh, with the cells as VASP had relaxed them. The ions' part of κ is VASP's, with Born charges from a finite field at one k-point. The spectrum is VASP's, of independent electrons on a 3×3×3 mesh, with the empty bands raised by HSE06's shift. Tauc's line is fitted where α is 30,000 to 200,000 per cm, and no gap is given where it ends well below the cells' lowest transitions. The index is at 633 nm, from our DFT code's ε∞, with that spectrum's dispersion.", "check_against_measurements": {"summary": "Against measurements on dense films and bulk glasses of oxides and oxynitrides, this method's mean error, and its root-mean-square error in a change, were: density 1% low and 5% (45 cases); Young's modulus 18% low and 21% (29 cases); index 1% high and 3% (34 cases); dielectric constant κ 3% low and 37% (76 cases); Tauc gap 13% low and 23% (31 cases, and 1 with no value). Over amorphous materials of all sorts, they were 1% high and 2% for 50 bond lengths, and 1% high and 13% for 53 coordination numbers. No formation energy or thermal conductivity was compared. Those cases had ε∞ from VASP's finite field at one k-point, so the index and κ with our DFT code's ε∞ haven't been compared with measurements.", "properties": {"density": {"bar": "met", "least_change_taken_as_resolved": "12%"}, "Young's modulus": {"bar": "missed, with an error in a change of 21% (23% among films), against a bar of 11% and 64% for predicting no change", "least_change_taken_as_resolved": "26%"}, "refractive index": {"bar": "missed, with an error in a change of 4.1% among films, against a bar of 3.5% and 19% for predicting no change", "least_change_taken_as_resolved": "7%"}, "dielectric constant κ": {"bar": "missed, with an error in a change of 37% (45% among films), against a bar of 15% and 90% for predicting no change", "least_change_taken_as_resolved": "57%"}, "mean bond length": {"bar": "missed, with an error in a change of 2.7% among films, against a bar of 2% and 22% for predicting no change", "least_change_taken_as_resolved": "4%"}, "mean coordination number": {"bar": "missed, with an error in a change of 13% (15% among films), against a bar of 10% and 69% for predicting no change", "least_change_taken_as_resolved": "17%"}}}, "density_g_per_cm3": {"mean": 6.798, "standard_error": 0.023, "cells": 6}, "youngs_modulus_gpa": {"mean": 108.484, "standard_error": 4.777, "cells": 6}, "refractive_index": {"mean": 2.211, "standard_error": 0.007, "cells": 4}, "static_dielectric_constant": {"mean": 16.265, "standard_error": 0.545, "cells": 4}, "mean_coordination": {"mean": 5.655, "standard_error": 0.035, "cells": 6}, "mean_bond_length_angstrom": {"mean": 2.148, "standard_error": 0.004, "cells": 6}, "formation_energy_ev_per_atom": {"mean": -1.778, "standard_error": 0.005, "cells": 6}, "reuss_lower_bound_on_youngs_modulus_gpa": 92.856, "neighbours": {"In": {"O": {"number": 5.623, "median_distance_angstrom": 2.159}}, "O": {"In": {"number": 3.169, "median_distance_angstrom": 2.159}, "Sn": {"number": 0.456, "median_distance_angstrom": 2.073}}, "Sn": {"O": {"number": 5.893, "median_distance_angstrom": 2.073}}}, "notes_on_the_results": {"remarks": ["3 of the 6 melts showed Bragg peaks at first, and ended amorphous only when cooled again, faster.", "HSE06's highest filled and lowest empty levels at Γ, which may be a defect's, lie 1.91, 2.00, 1.79, 1.97 eV apart in the cells. It puts the six levels on each side of the gap 1.06 eV further apart, on average, than r²SCAN does.", "No Tauc gap is given, since the fitted line ends below the cells' lowest transitions.", "The cells' own indices are 2.197, 2.212, 2.205, 2.231, and those cells' mean density is 6.799 g/cm³.", "These cells' mean spectrum absorbs at the index's wavelength (α is about 2,000 cm⁻¹), so that figure is the real part."]}, "run_times": ["r²SCAN response to a field in our DFT code, 4 runs (97 to 100 atoms): 28 to 39 s each on one H100."]}